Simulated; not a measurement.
{"formula": "Sr2ScWO6", "space_group": "P-1", "property": "magnetic ground state among collinear orders", "method": {"name": "r²SCAN+U (U = 3 eV on W)", "program": "dft", "known_error": "On oxides and halides with a U in our tests, it told rightly whether a magnet has a net moment or is an antiferromagnet in 158 of 184, missed measured ordered moments by 0.3 μB on average, and gave an order to 10 of 11 that really have none. Its competing phases and elements may have used one too. Put on one zero, their energies agreed within 0.13 meV per atom in nine of ten, but about one magnetic run in fifty ended in another state."}, "notes": ["The moments are spins alone, and a site's is that within a sphere whose radius is about 0.4 of its atom's shortest bond. That holds only a third to three quarters of a 4d or 5d ion's spin.", "The values with spin–orbit coupling rest on a further run, with no atom moved and the spins started along c. All the others leave it out.", "The crystal's structure is within 0.1 Å of space group C2/m.", "The gap in r²SCAN+U may be too narrow, but a U on Mo or W can also open a gap in a crystal that is really a metal.", "The magnetic orders were compared without spin–orbit coupling, which is strong on W, and can change which is lowest.", "A U can give moments to a compound with one d electron that really has none, as it does the metal SrVO₃, and VO₂, whose ions really pair.", "With a U, an order of the d orbitals can distort a crystal far more than it really does."], "caution": "Some of these results are doubtful; see the notes after them.", "structure": {"cell": {"a": 5.654, "b": 5.661, "c": 5.662, "alpha": 119.35, "beta": 118.98, "gamma": 91.38}, "sites": [["Sr", "2i", 0.2424, 0.7507, 0.4921], ["Sc", "1a", 0, 0, 0], ["W", "1e", 0.5, 0.5, 0], ["O", "2i", 0.2173, 0.7085, 0.9989], ["O", "2i", 0.2219, 0.2203, 0.5089], ["O", "2i", 0.3266, 0.2589, 0.0603]], "relaxed_in": "r²SCAN+U (U = 3 eV on W)", "starting_structure": "a calculated one from the Alexandria database"}, "values": {"magnetic_order": "antiferromagnetic", "kind_of_order_is_decided_in_this_method": true, "net_moment_μB_per_formula_unit": 0.0, "site_moments_μB": {"W": [0.41, -0.41]}, "with_spin_orbit": {"sizes_of_spin_moments_μB": {"W": 0.39}}, "without_it_on_the_same_k_points": {"sizes_of_spin_moments_μB": {"W": 0.41}}, "list_of_orders": [{"order": "the ground state's order (spins opposed in half of the W–W pairs at 5.66 Å, all at 5.72 Å and all at 5.74 Å)", "energy_meV_per_magnetic_atom": -25}, {"order": "spins opposed in half of the W–W pairs at 5.66 Å, all at 5.72 Å and none at 5.74 Å", "energy_meV_per_magnetic_atom": -14.7}, {"order": "spins opposed in half of the W–W pairs at 5.66 Å, none at 5.72 Å and all at 5.74 Å", "energy_meV_per_magnetic_atom": -10.8}, {"order": "parallel spins", "energy_meV_per_magnetic_atom": 0}, {"order": "spins opposed in all of the W–W pairs at 5.66 Å, none at 5.72 Å and none at 5.74 Å", "energy_meV_per_magnetic_atom": 1.2}]}, "ground_state": {"method": "r²SCAN+U", "program": "dft", "energy_above_hull_meV_per_atom": 0}, "notes_on_the_results": {"notes": ["By their coarse meshes of k-points, the list's energies can be several meV off.", "The crystal's relaxation began in space group C2/m with 10 atoms in the primitive cell, and didn't keep that symmetry.", "The lowest calculated mixture of competing phases rests on the fitted energy of W, with which that metal's compounds are usually off by 0.1 eV for each of its atoms, and seldom by over 0.3. Alloys and other metal-rich compounds of W are left out in r²SCAN+U, and one of them might lower the mixture.", "Spins are opposed in half of the W–W pairs at 5.66 Å and in all at 5.72 Å. The spins form alternating (1 −1 0) layers, 4.0 Å apart.", "This is the lowest state found from 23 collinear starts. The list's distances and energies, per W, are from rougher runs with fewer k-points, on one structure close to the final one. With the two compared states relaxed and with the full k-points, this state lies 15.1 meV per W below parallel spins.", "Parallel spins gain 37 meV per W by a distortion that changes the crystal's symmetry, to which an opposed order led, and the comparison allows for that.", "The electrons with a U may settle in several states, and this is the lowest that a search found in this cell. The orbitals with a U have less symmetry than the starting structure, and the atoms were free to follow."]}}